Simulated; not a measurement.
{"formula": "Mg4SiTe6", "space_group": "Cc", "property": "orbital make-up of the electronic states", "method": {"name": "r²SCAN+rVV10, with Löwdin's projections of the states", "program": "our DFT code", "known_error": "In our tests on 61 crystals, our DFT code and VASP agreed within 0.05 eV on a centre and 1 point on a share nine times in ten, but another choice of orbitals often changes a share by 10 to 60% of itself, and typically moves a centre by 0.1 eV, or by 0.3 for an early metal's d and 0.7 for a metal's p."}, "notes": ["Our DFT code projects the states on free atoms' orbitals, made orthogonal by Löwdin's method, and our own script averages over energy, so counts and shares are approximate.", "A shell's centre is the mean energy of the middle 80% of its filled states, over all its element's atoms, and its marks are the means around their 10% and 90% points. Its count includes its share of the bonds, so a formally empty shell has one too.", "Energies are from the valence-band top, and states are counted down to −17 eV. A shell may have gaps between its marks, so its centre is a mean and needn't be a level. Weight in a distant band can pull a mark far out, and the centre too.", "The shares of the highest filled and the lowest empty state are means over any states that are degenerate with them. Those within 0.3 eV can differ, since a flatter band nearby can outweigh that state.", "These states are calculated without spin–orbit coupling, which would split Te 5p.", "The remaining notes are on the crystal's structure and ground state.", "Without spin–orbit coupling, a narrow gap in r²SCAN+rVV10 of a compound of Sb, Te, Hg or Tl can be too wide as well as too narrow."], "caution": "Some of these results are doubtful; see the notes after them.", "structure": {"cell": {"a": 13.75, "b": 7.857, "c": 13.741, "beta": 110.07}, "sites": [["Mg", "4a", 0, 0.0791, 0], ["Mg", "4a", 0.1338, 0.3113, 0.3464], ["Mg", "4a", 0.3215, 0.3928, 0.694], ["Mg", "4a", 0.3467, 0.11, 0.009], ["Si", "4a", 0.0699, 0.2255, 0.7559], ["Te", "4a", 0.1153, 0.48, 0.6715], ["Te", "4a", 0.1414, 0.0342, 0.2049], ["Te", "4a", 0.1472, 0.276, 0.9461], ["Te", "4a", 0.3233, 0.2454, 0.5078], ["Te", "4a", 0.3785, 0.2577, 0.2059], ["Te", "4a", 0.4504, 0.2703, 0.8877]], "relaxed_in": "r²SCAN+rVV10", "starting_structure": "a calculated one from the Alexandria database"}, "values": {"filled_shells": {"Si 3p": {"electrons_per_atom": 2.5, "centre_eV": null, "lower_mark_eV": null, "upper_mark_eV": -1.9}, "Te 5s": {"electrons_per_atom": 1.8, "centre_eV": -10.6, "lower_mark_eV": -11.7, "upper_mark_eV": -7.5}, "Te 5p": {"electrons_per_atom": 5.0, "centre_eV": -2.03, "lower_mark_eV": -4.1, "upper_mark_eV": -0.7}}, "shares_within_0.3_eV_of_the_valence_band_top_percent": {"Te 5p": 94, "Te 5s": 1, "Si 3p": 1, "the rest": 3}, "shares_within_0.3_eV_of_the_conduction_band_bottom_percent": {"Te 5p": 42, "Te 5s": 4, "Si 3p": 2, "the rest": 52}, "shares_of_the_highest_filled_state_percent": {"Te 5p": 96, "Te 5s": 1, "Si 3p": 1, "the rest": 2}, "shares_of_the_lowest_empty_state_percent": {"Te 5p": 43, "Te 5s": 4, "the rest": 53}}, "ground_state": {"method": "r²SCAN+rVV10", "program": "our DFT code", "energy_above_hull_meV_per_atom": 26, "magnetic_order": "none"}, "notes_on_the_results": {"notes": ["Part of Si 3p lies far down, among the s bands, which pull its lower mark down to −10.8 eV, and can pull its centre too, which comes out at −5.02 eV, so neither is given as a value.", "The rest of the states lies in shells that aren't named, such as most elements' outer s, or in no orbital, as between the atoms. At the conduction-band bottom it is so large that the named shells are a poor description. Most metals' empty p shells aren't projected on, so their neighbours' counts and shares take in part of that weight."]}, "run_times": {"this_property": ["Our DFT code, r²SCAN+rVV10 single point with density of states (22 atoms, 4×4×4 k-mesh, 9×9×9 k-mesh for the density of states): 6.3 min on 16 vCPUs (AMD EPYC)."]}}